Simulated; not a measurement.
{"formula": "Y8Zn", "space_group": "I4/mmm", "property": "relaxed structure and formation energy", "method": {"name": "r²SCAN", "program": "dft", "known_error": "On alloys and other crystals with few anions or none in our tests, it missed measured formation enthalpies by 0.05 eV per atom and volumes by 1.5% on average. Its competing phases and elements may have used any of our builds. Put on one zero, their energies agreed within 0.13 meV per atom in nine of ten, but about one magnetic run in fifty ended in another state."}, "notes": ["A learned potential took the relaxation's first steps, and DFT finished it. No distortion of lower symmetry was looked for, except any that an order of spins or orbitals brings, so the crystal may be unstable against one.", "The hull is built from a list of measured and predicted phases of these elements, in the same method. Most of those were relaxed by a learned potential and then loosely by DFT, which in a few left the potential's cell as it was.", "In our tests the cohesive energies of 22 transition metals missed by 0.4 eV per atom on average, and a compound carries its elements' errors in proportion.", "The states at the Fermi level are averaged over about 0.1 eV.", "A label such as Y1 counts that element's sites, in the structure's order.", "The formation energy is relative to hcp Y (ferromagnetic in r²SCAN, unlike the real metal; the moments lower that metal by about 40 meV per Y atom) and hcp Zn.", "Our list of phases has no other structure of this formula, so none was compared."], "caution": "Some of these results are doubtful; see the notes after them.", "structure": {"cell": {"a": 10.695, "c": 4.875}, "sites": [["Y", "8h", 0.3391, 0.3391, 0], ["Y", "8i", 0.3305, 0, 0], ["Zn", "2a", 0, 0, 0]], "relaxed_in": "r²SCAN", "before_relaxation": {"source": "a calculated one from the Alexandria database", "space_group": "I4/mmm", "cell": {"a": 10.542, "c": 4.904}, "sites": [["Y", "8h", 0.3393, 0.3393, 0], ["Y", "8i", 0.3314, 0, 0], ["Zn", "2a", 0, 0, 0]]}}, "values": {"formation_energy_eV_per_atom": 0.071, "energy_above_hull_meV_per_atom": 162, "cohesive_energy_eV_per_atom": 3.75, "band_gap_eV": 0.0, "states_at_fermi_level_per_eV_per_atom": 1.1, "unenhanced_sommerfeld_coefficient_mJ_per_K2_per_mol_of_atoms": 2.6, "density_g_per_cm3": 4.63, "volume_Å3_per_atom": 30.98, "magnetic_order": "antiferromagnetic", "kind_of_order_is_decided_in_this_method": true, "net_moment_μB_per_formula_unit": 0.0, "dimensions_of_bonding": 3, "is_polar": false, "nearest_neighbours_Å": {"Y–Y": 3.44, "Y–Zn": 3.44}, "neighbours": {"Y1": "10 Y (2 at 3.44, 4 at 3.49 and 4 at 3.63 Å) and 2 Zn at 3.44 Å [cuboctahedron]", "Y2": "11 Y (4 at 3.49, 4 at 3.54 and 3 at 3.63 Å) and 1 Zn at 3.53 Å [cuboctahedron]", "Zn": "12 Y (8 at 3.44 and 4 at 3.53 Å) [cuboctahedron]"}, "lowest_mixture_of_other_formulas": [{"formula": "Y", "share_of_atoms": 0.667}, {"formula": "Y2Zn", "space_group": "Pnma", "share_of_atoms": 0.333, "formation_energy_eV_per_atom": -0.273, "structure_is_from": "OQMD"}], "energy_above_that_mixture_meV_per_atom": 162}, "notes_on_the_results": {"notes": ["DFT often gives a metal weak moments that the real one lacks, so this one's may not be real.", "In its magnetic order, a distortion strains the crystal by up to 0.3% and shifts atoms by up to 0.03 Å, which is averaged out in the structure that is given."]}, "run_times": {"relaxation_and_ground_state": ["The learned potential PET-MAD, first guess at the structure, which DFT may not use (9 atoms): 12 s on 4 vCPUs (AMD EPYC).", "r²SCAN single point, 10 runs (9 atoms): from 8 s (160 k-points, light settings) to 2.1 min (160 k-points, spin-polarised, light settings) on 4 vCPUs, summing to 7.7 min.", "r²SCAN single point, 15 runs (spin-polarised): from 11 s (9 atoms, 375 k-points) to 2.2 min (36 atoms, 48 k-points, light settings) on 16 vCPUs, summing to 16 min.", "r²SCAN relaxation, 4 runs (spin-polarised): from 34 s (9 atoms, 160 k-points, 7 steps) to 2.0 min (36 atoms, 40 k-points, 6 steps) on 16 vCPUs (AMD EPYC), summing to 4.5 min.", "r²SCAN single point, 4 runs (18 atoms, spin-polarised, light settings): from 21 s (80 k-points) to 1.9 min (96 k-points) on 16 vCPUs (AMD EPYC), summing to 3.9 min.", "r²SCAN single point (9 atoms, 160 k-points, spin-polarised, light settings): 8.7 min on 4 vCPUs (Intel Xeon).", "r²SCAN single point with band energies (36 atoms, 96 k-points, bands at 108 k-points, spin-polarised): 3.5 min on 16 vCPUs (AMD EPYC).", "Together these used 8.5 vCPU-hours."]}}